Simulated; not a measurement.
{"material": "amorphous Be₀.₇Mg₀.₃O₀.₇₃N₀.₁₈ on InAs", "family": "amorphous insulators on silicon, germanium and other cubic channels", "design": {"channel": "InAs", "host": "Be", "guest": "Mg", "share": 0.3, "nitrogen": 0.2}, "what": "one periodic stack of amorphous Be₀.₇Mg₀.₃O₀.₇₃N₀.₁₈ and InAs(001), with two interfaces", "formula": "Be84In48Mg36As40N24O96", "method": "A stack is periodic, with two abrupt interfaces on InAs(001), and has no native oxide, interlayer, hydrogen or fixed charge. Both of the channel's faces end in In. The insulator has just enough extra anions to take the electrons of the faces' cut bonds. The insulator was melted and quenched between the faces by the learned potential PET-MAD, with every mass set to 25 u, under restraints that keep the channel whole, its back bonds free of anions, the anions apart and the film unpolarised. Then r²SCAN relaxed it for up to about eight steps at one k-point, with the channel's inner planes held, and lined up the two sides by the potentials at their atoms. The insulator's edges are medians over 6 cells of the glass alone, which PET-MAD quenched and r²SCAN relaxed. They are from PBE0 with 1/ε∞ of exact exchange, in one snapshot of PET-MAD's zero-point and 300 K vibrations. The channel's edges are HSE06's at r²SCAN's lattice, with the valence edge raised as spin–orbit coupling raises r²SCAN's. The code is our DFT code, but for the channel's lattice and spin–orbit shift and the glass's ε∞, which are VASP's.", "check_against_measurements": {"summary": "This method failed its check, against internal photoemission from one group on 12 channels and photoemission from seven groups on silicon. Between channels, a change in the insulator's conduction edge over the channel's valence edge was 0.68 eV off (root mean square), where 0.5 was allowed and predicting no change gives 0.70. A change of insulator was 0.69 eV off for electrons, against 0.64, and 0.87 for holes, against 0.92. Without silica, both were about twice as far off as predicting no change. Against internal photoemission, the conduction edges of insulators other than silica lay 0.5 eV too low on silicon, on average, and 0.5 eV too high on germanium. Barriers for holes were 0.7 eV too high on average, and Al₂O₃'s and HfO₂'s on silicon 0.9 to 2.3 eV too high. Nine of the alloy channels weren't compared, SiGe among them. The channel's gap, which the barrier for electrons subtracts, is unchecked, as are the density, the permittivity and the bonds.", "properties": {}}, "caveats": ["The potential feels no long-range field, and it sets where the ions near the interface end up, and so the interface's dipole. Melting eight pairs again in r²SCAN moved their mean barriers by up to 0.7 eV, and the standard errors leave that out.", "A stack has a gap if r²SCAN gives it over 0.3 eV at its one k-point. The others are averaged in, and the mean is unsound if they are the majority.", "By our own rule, a cell is partly crystallised if its cations' strongest Bragg peak is over half a perfect crystal's. Glassy ones have 0.15 to 0.4 of it, and some lie between.", "The hybrid's gaps of these glasses can miss those of real films by about 2 eV either way. Silica's is 9.9 eV against a measured 8.9 (Afanas'ev and Stesmans, 2000)."], "this_stack": {"electron_barrier_ev": 4.168, "hole_barrier_ev": 1.424, "r2scan_gap_at_one_k_point_ev": 0.171}, "mean_of_all_stacks": {"electron_barrier_ev": 3.665, "hole_barrier_ev": 1.927, "percent_with_a_gap": 80.0}, "partly_crystallised": false, "strongest_bragg_peak_of_the_cations": 0.082, "mean_atom_of_the_channel_faces": {"bonds_to_insulator_anions": 2.0, "bonds_to_insulator_cations": 0.5, "bonds_along_the_face": 0.0, "share_with_under_four_bonds": 0.062}, "largest_force_left_ev_angstrom": 0.321, "quench_ps": 15.0, "structure_from_learned_potential": {"lattice_angstrom": [[12.219, 0.0, 0.0], [0.0, 12.219, 0.0], [0.0, 0.0, 33.046]], "sites_fractional": [["In", 0.9497, 0.9847, 0.4707], ["In", 0.2966, 0.2441, 0.477], ["In", 0.0233, 0.5248, 0.4457], ["In", 0.2209, 0.7416, 0.4553], ["In", 0.5534, 0.0275, 0.4679], ["In", 0.7339, 0.2349, 0.4476], ["In", 0.4774, 0.4704, 0.4647], ["In", 0.738, 0.6912, 0.4622], ["As", 0.1492, 0.3652, 0.4201], ["As", 0.3925, 0.12, 0.4213], ["As", 0.1144, 0.898, 0.4201], ["As", 0.373, 0.6238, 0.4189], ["As", 0.6174, 0.3811, 0.412], ["As", 0.8819, 0.1181, 0.4122], ["As", 0.6327, 0.8643, 0.422], ["As", 0.8752, 0.631, 0.4065], ["In", 0.0121, 0.2581, 0.3706], ["In", 0.2555, 0.0067, 0.3715], ["In", 0.0101, 0.7661, 0.3679], ["In", 0.2523, 0.4985, 0.3699], ["In", 0.4959, 0.2461, 0.3685], ["In", 0.7449, 0.9916, 0.3692], ["In", 0.4996, 0.7528, 0.3717], ["In", 0.748, 0.4977, 0.3661], ["As", 0.125, 0.125, 0.3235], ["As", 0.375, 0.375, 0.3235], ["As", 0.125, 0.625, 0.3235], ["As", 0.375, 0.875, 0.3235], ["As", 0.625, 0.125, 0.3235], ["As", 0.875, 0.375, 0.3235], ["As", 0.625, 0.625, 0.3235], ["As", 0.875, 0.875, 0.3235], ["In", 0.0, 0.0, 0.2773], ["In", 0.25, 0.25, 0.2773], ["In", 0.0, 0.5, 0.2773], ["In", 0.25, 0.75, 0.2773], ["In", 0.5, 0.0, 0.2773], ["In", 0.75, 0.25, 0.2773], ["In", 0.5, 0.5, 0.2773], ["In", 0.75, 0.75, 0.2773], ["As", 0.125, 0.375, 0.2311], ["As", 0.375, 0.125, 0.2311], ["As", 0.125, 0.875, 0.2311], ["As", 0.375, 0.625, 0.2311], ["As", 0.625, 0.375, 0.2311], ["As", 0.875, 0.125, 0.2311], ["As", 0.625, 0.875, 0.2311], ["As", 0.875, 0.625, 0.2311], ["In", 0.0, 0.25, 0.1849], ["In", 0.25, 0.0, 0.1849], ["In", 0.0, 0.75, 0.1849], ["In", 0.25, 0.5, 0.1849], ["In", 0.5, 0.25, 0.1849], ["In", 0.75, 0.0, 0.1849], ["In", 0.5, 0.75, 0.1849], ["In", 0.75, 0.5, 0.1849], ["As", 0.125, 0.125, 0.1387], ["As", 0.375, 0.375, 0.1387], ["As", 0.125, 0.625, 0.1387], ["As", 0.375, 0.875, 0.1387], ["As", 0.625, 0.125, 0.1387], ["As", 0.875, 0.375, 0.1387], ["As", 0.625, 0.625, 0.1387], ["As", 0.875, 0.875, 0.1387], ["In", 0.9942, 0.0081, 0.0933], ["In", 0.2462, 0.252, 0.0944], ["In", 0.9975, 0.5031, 0.0914], ["In", 0.2403, 0.7581, 0.0953], ["In", 0.4982, 0.0065, 0.0923], ["In", 0.7438, 0.2585, 0.0922], ["In", 0.4974, 0.5052, 0.0935], ["In", 0.7522, 0.7534, 0.0917], ["As", 0.1015, 0.3531, 0.0469], ["As", 0.3842, 0.1483, 0.0458], ["As", 0.1233, 0.8853, 0.0496], ["As", 0.3598, 0.6295, 0.049], ["As", 0.6339, 0.4, 0.0444], ["As", 0.8705, 0.1362, 0.0443], ["As", 0.6306, 0.8865, 0.0464], ["As", 0.8877, 0.6423, 0.04], ["In", 0.9733, 0.2426, 0.9853], ["In", 0.2501, 0.0191, 0.0083], ["In", 0.0067, 0.7811, 0.9925], ["In", 0.2578, 0.4618, 0.0175], ["In", 0.5004, 0.2916, 0.9987], ["In", 0.7642, 0.0016, 0.9959], ["In", 0.4964, 0.7513, 0.0084], ["In", 0.7237, 0.5625, 0.9984], ["Be", 0.8434, 0.1589, 0.8039], ["Be", 0.0145, 0.9721, 0.6329], ["O", 0.3143, 0.949, 0.9545], ["O", 0.6075, 0.6831, 0.7872], ["N", 0.6686, 0.8449, 0.6507], ["Mg", 0.5495, 0.4894, 0.8326], ["O", 0.2796, 0.9233, 0.7391], ["O", 0.5218, 0.8477, 0.9525], ["Mg", 0.3605, 0.8094, 0.8519], ["O", 0.255, 0.6157, 0.7599], ["N", 0.465, 0.7133, 0.6352], ["Be", 0.1382, 0.4875, 0.5574], ["Mg", 0.4819, 0.5596, 0.6012], ["N", 0.0454, 0.6958, 0.7101], ["Mg", 0.5478, 0.965, 0.7966], ["Be", 0.0751, 0.9719, 0.8731], ["O", 0.4109, 0.5484, 0.9232], ["Mg", 0.3237, 0.5831, 0.8117], ["O", 0.0339, 0.4462, 0.789], ["N", 0.8479, 0.0329, 0.781], ["O", 0.9046, 0.5129, 0.6873], ["Be", 0.9514, 0.1926, 0.5394], ["O", 0.8175, 0.7755, 0.5839], ["Be", 0.7463, 0.4369, 0.785], ["O", 0.3916, 0.9341, 0.8124], ["Mg", 0.5246, 0.6698, 0.7391], ["Mg", 0.0493, 0.7932, 0.8273], ["O", 0.7212, 0.7886, 0.9178], ["Mg", 0.9305, 0.6603, 0.6141], ["Mg", 0.5727, 0.6722, 0.5329], ["Mg", 0.7308, 0.7777, 0.7047], ["O", 0.2583, 0.7302, 0.6801], ["Be", 0.6718, 0.8012, 0.7896], ["O", 0.6168, 0.5665, 0.4896], ["O", 0.7162, 0.0165, 0.8656], ["O", 0.0891, 0.7086, 0.8801], ["N", 0.4692, 0.6502, 0.8535], ["N", 0.9619, 0.9197, 0.8616], ["Be", 0.5391, 0.913, 0.7262], ["Be", 0.383, 0.7826, 0.671], ["Be", 0.164, 0.6579, 0.6022], ["O", 0.6044, 0.4497, 0.6626], ["Be", 0.248, 0.1281, 0.5744], ["Mg", 0.8883, 0.8533, 0.9106], ["Be", 0.2956, 0.2229, 0.7159], ["O", 0.8344, 0.434, 0.8202], ["O", 0.4631, 0.9934, 0.5237], ["O", 0.0297, 0.1095, 0.6438], ["Be", 0.4915, 0.1549, 0.7384], ["O", 0.1198, 0.0166, 0.9628], ["Be", 0.144, 0.2648, 0.545], ["O", 0.7407, 0.9774, 0.5481], ["Be", 0.6264, 0.1661, 0.93], ["Mg", 0.0112, 0.0161, 0.803], ["N", 0.0852, 0.6047, 0.6369], ["O", 0.3092, 0.0823, 0.6117], ["Be", 0.356, 0.1831, 0.6453], ["Mg", 0.1831, 0.0658, 0.6565], ["O", 0.6658, 0.2128, 0.8864], ["Be", 0.1468, 0.1451, 0.7516], ["Be", 0.9965, 0.3807, 0.514], ["Be", 0.7632, 0.0758, 0.5218], ["Mg", 0.9598, 0.53, 0.8325], ["Be", 0.3549, 0.99, 0.7052], ["O", 0.6233, 0.4295, 0.8893], ["Be", 0.1204, 0.4784, 0.6515], ["O", 0.8417, 0.3732, 0.9027], ["O", 0.2544, 0.7778, 0.5166], ["Be", 0.8138, 0.745, 0.5379], ["N", 0.6012, 0.6574, 0.9734], ["O", 0.914, 0.7006, 0.9273], ["O", 0.5162, 0.0062, 0.6101], ["Be", 0.1345, 0.6796, 0.5312], ["Mg", 0.7603, 0.4833, 0.6567], ["Be", 0.5707, 0.3081, 0.8959], ["Be", 0.8732, 0.7137, 0.7806], ["O", 0.309, 0.1238, 0.6868], ["O", 0.4462, 0.2929, 0.8676], ["Mg", 0.3025, 0.931, 0.5315], ["Be", 0.978, 0.7345, 0.5112], ["Be", 0.4388, 0.1709, 0.8547], ["O", 0.0316, 0.3528, 0.9468], ["O", 0.9708, 0.6659, 0.8035], ["O", 0.0634, 0.3171, 0.8734], ["N", 0.4621, 0.0217, 0.7382], ["Be", 0.0248, 0.5737, 0.6856], ["O", 0.1869, 0.7866, 0.6084], ["O", 0.2944, 0.2954, 0.6332], ["O", 0.9127, 0.9176, 0.9671], ["N", 0.6707, 0.1394, 0.4939], ["O", 0.2148, 0.4391, 0.9207], ["Be", 0.8534, 0.9697, 0.6807], ["Mg", 0.6133, 0.9039, 0.8856], ["Be", 0.8846, 0.518, 0.5193], ["O", 0.6974, 0.7703, 0.5171], ["Be", 0.7464, 0.4495, 0.9063], ["Be", 0.4221, 0.9077, 0.9332], ["Be", 0.0938, 0.8331, 0.5819], ["O", 0.4812, 0.804, 0.7071], ["Be", 0.6224, 0.7685, 0.9474], ["O", 0.0421, 0.2638, 0.5177], ["Be", 0.5996, 0.913, 0.6196], ["N", 0.4289, 0.4128, 0.5802], ["O", 0.9211, 0.4354, 0.4833], ["O", 0.8965, 0.174, 0.853], ["Be", 0.6473, 0.2712, 0.7775], ["Be", 0.2323, 0.1342, 0.8316], ["N", 0.2085, 0.5981, 0.559], ["Mg", 0.0556, 0.8681, 0.72], ["O", 0.1435, 0.1973, 0.5853], ["O", 0.4035, 0.443, 0.8086], ["O", 0.836, 0.524, 0.6074], ["Be", 0.4146, 0.0033, 0.8521], ["Be", 0.8811, 0.3842, 0.7035], ["Be", 0.555, 0.7199, 0.8276], ["N", 0.2797, 0.1194, 0.527], ["Mg", 0.3681, 0.2713, 0.924], ["N", 0.6577, 0.9005, 0.7506], ["Be", 0.1106, 0.3563, 0.7146], ["O", 0.7973, 0.3265, 0.6707], ["O", 0.3774, 0.8833, 0.5818], ["O", 0.7456, 0.5604, 0.9289], ["Be", 0.8083, 0.8328, 0.636], ["Be", 0.0293, 0.1787, 0.6058], ["O", 0.8563, 0.732, 0.6606], ["Mg", 0.5686, 0.5594, 0.9217], ["O", 0.4261, 0.6779, 0.5557], ["O", 0.7133, 0.1951, 0.8105], ["Be", 0.1935, 0.9704, 0.77], ["Be", 0.1445, 0.4976, 0.8888], ["Be", 0.4102, 0.3341, 0.6184], ["Be", 0.6669, 0.4612, 0.5141], ["O", 0.5247, 0.0911, 0.8382], ["Be", 0.3054, 0.677, 0.5435], ["O", 0.1745, 0.9168, 0.8954], ["O", 0.4555, 0.5289, 0.7181], ["Mg", 0.2223, 0.0771, 0.9087], ["O", 0.1091, 0.0996, 0.8566], ["O", 0.1399, 0.7916, 0.9544], ["O", 0.915, 0.8513, 0.5066], ["O", 0.1973, 0.5323, 0.8485], ["Be", 0.8027, 0.9071, 0.7597], ["Be", 0.1359, 0.6888, 0.6741], ["N", 0.6247, 0.4, 0.7883], ["O", 0.9148, 0.2549, 0.781], ["N", 0.1843, 0.2645, 0.7384], ["O", 0.4822, 0.2396, 0.6412], ["Mg", 0.1431, 0.3796, 0.8234], ["N", 0.237, 0.0919, 0.7836], ["Be", 0.911, 0.0319, 0.7367], ["Mg", 0.8142, 0.1106, 0.9011], ["Mg", 0.8189, 0.9407, 0.8317], ["O", 0.0289, 0.1019, 0.7427], ["N", 0.9197, 0.2345, 0.5864], ["O", 0.8299, 0.4391, 0.7473], ["N", 0.8857, 0.8887, 0.7181], ["Be", 0.3273, 0.4713, 0.938], ["Be", 0.3575, 0.996, 0.771], ["Be", 0.3873, 0.6374, 0.8921], ["Be", 0.2774, 0.2305, 0.7757], ["Be", 0.7964, 0.2263, 0.5852], ["Be", 0.1443, 0.3212, 0.9228], ["O", 0.114, 0.9217, 0.6651], ["N", 0.3745, 0.3815, 0.5028], ["O", 0.0895, 0.3789, 0.6257], ["Mg", 0.9501, 0.4066, 0.5989], ["Be", 0.6794, 0.8735, 0.5448], ["N", 0.6087, 0.2151, 0.7346], ["Mg", 0.5503, 0.1592, 0.5983], ["Be", 0.0188, 0.1988, 0.863], ["O", 0.3604, 0.3909, 0.9747], ["O", 0.6997, 0.0751, 0.9465], ["Be", 0.1725, 0.7753, 0.9081], ["Be", 0.491, 0.9353, 0.5672], ["Be", 0.1848, 0.911, 0.9446], ["O", 0.8808, 0.9439, 0.6353], ["Mg", 0.2284, 0.7752, 0.765], ["O", 0.0407, 0.7416, 0.5546], ["Be", 0.5573, 0.7542, 0.669], ["O", 0.2403, 0.7356, 0.8229], ["Be", 0.1896, 0.3187, 0.6084], ["Be", 0.6186, 0.23, 0.5296], ["Mg", 0.6262, 0.2961, 0.6805], ["Be", 0.2174, 0.8451, 0.6512], ["O", 0.6242, 0.6502, 0.6917], ["Be", 0.1998, 0.6658, 0.859], ["Be", 0.3802, 0.9711, 0.6194], ["Mg", 0.9073, 0.2018, 0.6683], ["Be", 0.7454, 0.5287, 0.5756], ["O", 0.9848, 0.3052, 0.7082], ["O", 0.6045, 0.8392, 0.8316], ["Be", 0.9839, 0.2247, 0.7447], ["N", 0.5255, 0.2438, 0.9407], ["O", 0.3394, 0.9144, 0.6605], ["O", 0.2048, 0.3736, 0.5578], ["O", 0.8738, 0.6497, 0.5142], ["N", 0.1353, 0.4814, 0.7002], ["Be", 0.3708, 0.3447, 0.8332], ["Mg", 0.8909, 0.9345, 0.5673], ["O", 0.685, 0.2112, 0.5734], ["O", 0.9348, 0.1206, 0.9429], ["Mg", 0.0946, 0.5763, 0.7558], ["N", 0.0996, 0.8891, 0.7802], ["Be", 0.3268, 0.4169, 0.5491], ["O", 0.5855, 0.8451, 0.5738], ["Be", 0.9693, 0.3896, 0.9057], ["O", 0.5979, 0.3583, 0.517], ["O", 0.6365, 0.5922, 0.5798], ["O", 0.8042, 0.8111, 0.7961], ["O", 0.2664, 0.2759, 0.8219], ["O", 0.8355, 0.0861, 0.6993], ["O", 0.3323, 0.1033, 0.8635], ["Be", 0.003, 0.6411, 0.9031], ["O", 0.8951, 0.0927, 0.5195], ["O", 0.4451, 0.9235, 0.8878], ["O", 0.2216, 0.2225, 0.9296], ["O", 0.0437, 0.9456, 0.5863], ["O", 0.2848, 0.7126, 0.8961], ["O", 0.835, 0.6717, 0.738], ["Be", 0.9172, 0.3846, 0.7843], ["Be", 0.4119, 0.1134, 0.5322], ["Be", 0.4227, 0.7638, 0.5934], ["Be", 0.653, 0.1253, 0.8482], ["Be", 0.9183, 0.7416, 0.7037], ["Be", 0.9938, 0.0187, 0.9575], ["Mg", 0.6607, 0.7257, 0.6088], ["Mg", 0.4806, 0.393, 0.7562], ["O", 0.3918, 0.2456, 0.7476], ["Mg", 0.2916, 0.5607, 0.7077], ["O", 0.0805, 0.6637, 0.4852], ["Mg", 0.7119, 0.0851, 0.7407], ["Be", 0.5564, 0.5391, 0.6878], ["O", 0.4904, 0.2044, 0.5443], ["O", 0.011, 0.4708, 0.5475], ["Be", 0.8536, 0.5523, 0.7276], ["O", 0.0134, 0.5175, 0.8919], ["Be", 0.4779, 0.3437, 0.5393], ["Be", 0.7898, 0.6771, 0.9238], ["O", 0.7746, 0.4704, 0.5364], ["Mg", 0.7844, 0.3041, 0.8524]]}, "structure_after_r2scan": {"lattice_angstrom": [[12.219, 0.0, 0.0], [0.0, 12.219, 0.0], [0.0, 0.0, 33.046]], "sites_fractional": [["In", 0.9602, 0.9804, 0.4642], ["In", 0.2965, 0.2072, 0.4822], ["In", 0.0167, 0.511, 0.4449], ["In", 0.2218, 0.726, 0.4518], ["In", 0.5533, 0.0103, 0.4694], ["In", 0.7291, 0.2292, 0.455], ["In", 0.457, 0.4523, 0.4663], ["In", 0.7741, 0.7344, 0.4586], ["As", 0.1497, 0.3575, 0.4204], ["As", 0.3952, 0.1085, 0.4211], ["As", 0.1232, 0.8908, 0.418], ["As", 0.3738, 0.6112, 0.4171], ["As", 0.6133, 0.3728, 0.4156], ["As", 0.8786, 0.1251, 0.4126], ["As", 0.6336, 0.864, 0.4188], ["As", 0.8738, 0.6202, 0.4042], ["In", 0.0103, 0.2585, 0.3711], ["In", 0.2567, 0.0049, 0.3711], ["In", 0.006, 0.7597, 0.3689], ["In", 0.2459, 0.4925, 0.3696], ["In", 0.4956, 0.2439, 0.37], ["In", 0.7479, 0.9973, 0.3697], ["In", 0.4975, 0.747, 0.3717], ["In", 0.7393, 0.4891, 0.3676], ["As", 0.125, 0.125, 0.3235], ["As", 0.375, 0.375, 0.3235], ["As", 0.125, 0.625, 0.3235], ["As", 0.375, 0.875, 0.3235], ["As", 0.625, 0.125, 0.3235], ["As", 0.875, 0.375, 0.3235], ["As", 0.625, 0.625, 0.3235], ["As", 0.875, 0.875, 0.3235], ["In", 0.0, 0.0, 0.2773], ["In", 0.25, 0.25, 0.2773], ["In", 0.0, 0.5, 0.2773], ["In", 0.25, 0.75, 0.2773], ["In", 0.5, 0.0, 0.2773], ["In", 0.75, 0.25, 0.2773], ["In", 0.5, 0.5, 0.2773], ["In", 0.75, 0.75, 0.2773], ["As", 0.125, 0.375, 0.2311], ["As", 0.375, 0.125, 0.2311], ["As", 0.125, 0.875, 0.2311], ["As", 0.375, 0.625, 0.2311], ["As", 0.625, 0.375, 0.2311], ["As", 0.875, 0.125, 0.2311], ["As", 0.625, 0.875, 0.2311], ["As", 0.875, 0.625, 0.2311], ["In", 0.0, 0.25, 0.1849], ["In", 0.25, 0.0, 0.1849], ["In", 0.0, 0.75, 0.1849], ["In", 0.25, 0.5, 0.1849], ["In", 0.5, 0.25, 0.1849], ["In", 0.75, 0.0, 0.1849], ["In", 0.5, 0.75, 0.1849], ["In", 0.75, 0.5, 0.1849], ["As", 0.125, 0.125, 0.1387], ["As", 0.375, 0.375, 0.1387], ["As", 0.125, 0.625, 0.1387], ["As", 0.375, 0.875, 0.1387], ["As", 0.625, 0.125, 0.1387], ["As", 0.875, 0.375, 0.1387], ["As", 0.625, 0.625, 0.1387], ["As", 0.875, 0.875, 0.1387], ["In", 0.9977, 0.0034, 0.093], ["In", 0.2454, 0.2516, 0.0935], ["In", 0.9978, 0.5011, 0.0909], ["In", 0.2404, 0.7574, 0.0952], ["In", 0.4979, 0.005, 0.092], ["In", 0.7459, 0.2554, 0.0917], ["In", 0.4979, 0.5038, 0.0926], ["In", 0.7526, 0.7508, 0.0911], ["As", 0.0953, 0.3474, 0.0468], ["As", 0.3782, 0.1394, 0.0458], ["As", 0.1158, 0.873, 0.0488], ["As", 0.356, 0.625, 0.0492], ["As", 0.6296, 0.3909, 0.0437], ["As", 0.8704, 0.1279, 0.045], ["As", 0.6247, 0.8787, 0.0465], ["As", 0.881, 0.6329, 0.0399], ["In", 0.9677, 0.2264, 0.9838], ["In", 0.243, 0.0081, 0.0087], ["In", 0.9962, 0.7645, 0.9901], ["In", 0.25, 0.4594, 0.018], ["In", 0.4908, 0.2828, 0.9992], ["In", 0.7594, 0.9921, 0.9978], ["In", 0.4916, 0.7425, 0.0073], ["In", 0.7167, 0.5501, 0.9972], ["Be", 0.8321, 0.1409, 0.8055], ["Be", 0.9995, 0.9487, 0.6366], ["O", 0.3069, 0.9272, 0.9578], ["O", 0.5837, 0.6677, 0.7889], ["N", 0.6502, 0.8181, 0.6562], ["Mg", 0.5372, 0.4697, 0.8351], ["O", 0.2586, 0.899, 0.7412], ["O", 0.521, 0.8394, 0.9516], ["Mg", 0.3624, 0.7891, 0.8528], ["O", 0.2358, 0.5926, 0.7576], ["N", 0.4435, 0.6872, 0.6385], ["Be", 0.1264, 0.4711, 0.5561], ["Mg", 0.4745, 0.531, 0.6043], ["N", 0.0213, 0.6662, 0.7117], ["Mg", 0.5267, 0.9515, 0.7975], ["Be", 0.0612, 0.953, 0.8747], ["O", 0.3972, 0.5377, 0.9301], ["Mg", 0.2998, 0.5538, 0.8085], ["O", 0.0167, 0.4297, 0.7899], ["N", 0.8334, 0.012, 0.7828], ["O", 0.885, 0.486, 0.6888], ["Be", 0.9468, 0.1684, 0.5363], ["O", 0.8166, 0.727, 0.5817], ["Be", 0.7306, 0.4106, 0.7866], ["O", 0.3739, 0.9182, 0.8146], ["Mg", 0.4954, 0.6451, 0.7421], ["Mg", 0.0145, 0.7742, 0.8304], ["O", 0.7176, 0.7731, 0.9184], ["Mg", 0.9068, 0.6253, 0.6204], ["Mg", 0.5645, 0.6452, 0.536], ["Mg", 0.7012, 0.7464, 0.7138], ["O", 0.2345, 0.7072, 0.6795], ["Be", 0.6469, 0.7882, 0.7914], ["O", 0.5792, 0.529, 0.4976], ["O", 0.7004, 0.0001, 0.8692], ["O", 0.0841, 0.6943, 0.8787], ["N", 0.4817, 0.6296, 0.8647], ["N", 0.9447, 0.9057, 0.8636], ["Be", 0.5168, 0.891, 0.7282], ["Be", 0.3623, 0.7594, 0.6724], ["Be", 0.1439, 0.641, 0.6017], ["O", 0.5883, 0.4246, 0.665], ["Be", 0.2386, 0.1, 0.5741], ["Mg", 0.8724, 0.8407, 0.9123], ["Be", 0.2731, 0.2014, 0.7173], ["O", 0.8192, 0.4075, 0.8213], ["O", 0.4667, 0.9598, 0.5245], ["O", 0.0185, 0.0865, 0.6445], ["Be", 0.4698, 0.1333, 0.7396], ["O", 0.112, 0.9995, 0.964], ["Be", 0.1271, 0.2548, 0.5467], ["O", 0.7515, 0.9371, 0.5441], ["Be", 0.6162, 0.1556, 0.932], ["Mg", 0.9949, 0.9941, 0.8059], ["N", 0.065, 0.5843, 0.6366], ["O", 0.2973, 0.0561, 0.6124], ["Be", 0.3404, 0.1577, 0.647], ["Mg", 0.1715, 0.0338, 0.6574], ["O", 0.6502, 0.1981, 0.8876], ["Be", 0.1333, 0.1157, 0.7533], ["Be", 0.9872, 0.3601, 0.5107], ["Be", 0.7706, 0.04, 0.5194], ["Mg", 0.9392, 0.5061, 0.8349], ["Be", 0.335, 0.9635, 0.7079], ["O", 0.6115, 0.4126, 0.8924], ["Be", 0.1035, 0.4577, 0.65], ["O", 0.83, 0.3558, 0.9048], ["O", 0.259, 0.7493, 0.5133], ["Be", 0.8013, 0.6877, 0.5385], ["N", 0.5952, 0.6466, 0.9732], ["O", 0.9107, 0.688, 0.9284], ["O", 0.5062, 0.9748, 0.6114], ["Be", 0.1342, 0.6766, 0.5264], ["Mg", 0.7447, 0.448, 0.657], ["Be", 0.5559, 0.293, 0.8975], ["Be", 0.8418, 0.6882, 0.7858], ["O", 0.2877, 0.1031, 0.6882], ["O", 0.4301, 0.2775, 0.8697], ["Mg", 0.304, 0.8995, 0.5304], ["Be", 0.9775, 0.7259, 0.5016], ["Be", 0.4241, 0.1552, 0.857], ["O", 0.0221, 0.3446, 0.9484], ["O", 0.9299, 0.648, 0.814], ["O", 0.0497, 0.2993, 0.8755], ["N", 0.4399, 0.0003, 0.7396], ["Be", 0.0049, 0.5453, 0.6864], ["O", 0.1654, 0.7696, 0.6071], ["O", 0.2832, 0.2709, 0.6337], ["O", 0.9031, 0.906, 0.9683], ["N", 0.6733, 0.1127, 0.4965], ["O", 0.2068, 0.4201, 0.9198], ["Be", 0.8443, 0.9477, 0.6865], ["Mg", 0.5956, 0.888, 0.8873], ["Be", 0.8761, 0.5003, 0.5155], ["O", 0.6949, 0.7352, 0.5161], ["Be", 0.7343, 0.4326, 0.9086], ["Be", 0.4134, 0.8934, 0.9346], ["Be", 0.0815, 0.824, 0.5786], ["O", 0.4581, 0.781, 0.7097], ["Be", 0.6187, 0.7557, 0.9472], ["O", 0.0361, 0.2444, 0.5153], ["Be", 0.5873, 0.8817, 0.6226], ["N", 0.4247, 0.3817, 0.5813], ["O", 0.9109, 0.4147, 0.4801], ["O", 0.8817, 0.1578, 0.8548], ["Be", 0.6304, 0.2487, 0.7797], ["Be", 0.2169, 0.1139, 0.8333], ["N", 0.1875, 0.5864, 0.5577], ["Mg", 0.0318, 0.837, 0.7233], ["O", 0.1353, 0.1747, 0.5833], ["O", 0.3896, 0.4247, 0.8106], ["O", 0.8237, 0.4858, 0.6082], ["Be", 0.3959, 0.9873, 0.8539], ["Be", 0.8641, 0.3561, 0.7051], ["Be", 0.549, 0.6988, 0.8324], ["N", 0.2805, 0.0783, 0.5279], ["Mg", 0.3514, 0.2557, 0.9263], ["N", 0.6359, 0.8841, 0.7527], ["Be", 0.0947, 0.3335, 0.7137], ["O", 0.7815, 0.2953, 0.6726], ["O", 0.371, 0.8539, 0.5822], ["O", 0.7411, 0.5458, 0.9296], ["Be", 0.7863, 0.8137, 0.6553], ["Be", 0.0199, 0.1485, 0.6043], ["O", 0.8245, 0.6949, 0.6638], ["Mg", 0.5552, 0.5536, 0.9189], ["O", 0.4156, 0.648, 0.5587], ["O", 0.7014, 0.1755, 0.8119], ["Be", 0.1736, 0.9438, 0.7729], ["Be", 0.1338, 0.4797, 0.8886], ["Be", 0.4014, 0.305, 0.6196], ["Be", 0.6492, 0.4365, 0.5164], ["O", 0.5095, 0.0758, 0.8401], ["Be", 0.2974, 0.6496, 0.544], ["O", 0.1621, 0.9009, 0.8973], ["O", 0.4352, 0.5014, 0.7197], ["Mg", 0.2021, 0.0635, 0.9094], ["O", 0.0942, 0.082, 0.8588], ["O", 0.1341, 0.7724, 0.955], ["O", 0.911, 0.8236, 0.4786], ["O", 0.184, 0.5131, 0.8482], ["Be", 0.7855, 0.8856, 0.7612], ["Be", 0.1127, 0.6639, 0.6756], ["N", 0.608, 0.3773, 0.7906], ["O", 0.9136, 0.2317, 0.7827], ["N", 0.1594, 0.2408, 0.7416], ["O", 0.4688, 0.2098, 0.6434], ["Mg", 0.1243, 0.3566, 0.8237], ["N", 0.2206, 0.0672, 0.7858], ["Be", 0.8971, 0.0276, 0.7409], ["Mg", 0.8039, 0.0948, 0.9026], ["Mg", 0.7989, 0.9233, 0.8336], ["O", 0.0167, 0.0762, 0.7439], ["N", 0.9137, 0.2069, 0.5831], ["O", 0.8136, 0.408, 0.7487], ["N", 0.8595, 0.851, 0.7188], ["Be", 0.3148, 0.4551, 0.94], ["Be", 0.3358, 0.9765, 0.7731], ["Be", 0.3802, 0.6223, 0.8968], ["Be", 0.2592, 0.2094, 0.7773], ["Be", 0.7911, 0.1917, 0.5862], ["Be", 0.1315, 0.3061, 0.9235], ["O", 0.0926, 0.8948, 0.6675], ["N", 0.3716, 0.3481, 0.5047], ["O", 0.0782, 0.3575, 0.6238], ["Mg", 0.9399, 0.3767, 0.5958], ["Be", 0.6794, 0.8383, 0.5445], ["N", 0.5884, 0.1915, 0.7374], ["Mg", 0.5409, 0.1279, 0.602], ["Be", 0.0033, 0.1807, 0.8653], ["O", 0.3459, 0.3744, 0.977], ["O", 0.6975, 0.0746, 0.9503], ["Be", 0.1651, 0.7604, 0.9078], ["Be", 0.4884, 0.9021, 0.5689], ["Be", 0.1778, 0.8929, 0.9462], ["O", 0.8624, 0.9151, 0.641], ["Mg", 0.2136, 0.7519, 0.7677], ["O", 0.0457, 0.7623, 0.5398], ["Be", 0.5362, 0.7265, 0.6719], ["O", 0.2556, 0.7058, 0.8222], ["Be", 0.1799, 0.296, 0.6092], ["Be", 0.6178, 0.1952, 0.5339], ["Mg", 0.6085, 0.2696, 0.6831], ["Be", 0.195, 0.8179, 0.6518], ["O", 0.5996, 0.6257, 0.6963], ["Be", 0.197, 0.6495, 0.8585], ["Be", 0.3666, 0.9431, 0.62], ["Mg", 0.898, 0.1766, 0.6713], ["Be", 0.7344, 0.5022, 0.5767], ["O", 0.9716, 0.2827, 0.7084], ["O", 0.5838, 0.8239, 0.8336], ["Be", 0.9922, 0.2096, 0.7471], ["N", 0.5109, 0.2286, 0.9419], ["O", 0.3186, 0.8914, 0.6613], ["O", 0.1967, 0.357, 0.5579], ["O", 0.8825, 0.6317, 0.5096], ["N", 0.1203, 0.457, 0.6985], ["Be", 0.354, 0.3272, 0.8352], ["Mg", 0.8695, 0.8884, 0.5804], ["O", 0.6782, 0.1724, 0.5781], ["O", 0.9322, 0.1058, 0.9414], ["Mg", 0.0825, 0.5453, 0.7531], ["N", 0.0802, 0.8606, 0.7836], ["Be", 0.323, 0.3839, 0.5504], ["O", 0.5875, 0.816, 0.5755], ["Be", 0.957, 0.3762, 0.9075], ["O", 0.602, 0.3215, 0.5216], ["O", 0.6286, 0.5678, 0.5847], ["O", 0.7793, 0.7932, 0.7978], ["O", 0.251, 0.2565, 0.8228], ["O", 0.8244, 0.0631, 0.7028], ["O", 0.3166, 0.0877, 0.8657], ["Be", 0.9968, 0.6275, 0.902], ["O", 0.8957, 0.0715, 0.5136], ["O", 0.4294, 0.9086, 0.8893], ["O", 0.2048, 0.2055, 0.9333], ["O", 0.0207, 0.9275, 0.5898], ["O", 0.278, 0.6982, 0.8965], ["O", 0.8125, 0.64, 0.7428], ["Be", 0.9027, 0.3608, 0.7853], ["Be", 0.4125, 0.0768, 0.5345], ["Be", 0.4076, 0.7327, 0.5958], ["Be", 0.6384, 0.1083, 0.85], ["Be", 0.8921, 0.7095, 0.7074], ["Be", 0.9864, 0.0037, 0.9579], ["Mg", 0.6693, 0.6969, 0.6145], ["Mg", 0.464, 0.3682, 0.7583], ["O", 0.3696, 0.2254, 0.7484], ["Mg", 0.2758, 0.5391, 0.7054], ["O", 0.083, 0.6478, 0.479], ["Mg", 0.6925, 0.0616, 0.7429], ["Be", 0.5393, 0.5129, 0.691], ["O", 0.4868, 0.1708, 0.5463], ["O", 0.0005, 0.4464, 0.5451], ["Be", 0.834, 0.523, 0.7298], ["O", 0.0034, 0.5025, 0.8928], ["Be", 0.4782, 0.3123, 0.5413], ["Be", 0.7861, 0.6616, 0.9241], ["O", 0.763, 0.4662, 0.534], ["Mg", 0.7679, 0.285, 0.8548]]}, "definitions": "The barrier for holes is the channel's valence edge less the insulator's, and that for electrons is the insulator's conduction edge less the channel's. By our own rule, the glass's valence edge passes over one filled level for every 20 anions, which in oxides usually puts it 0.2 to 0.7 eV under the highest, and with nitrogen can put it further. Its conduction edge passes over up to as many empty levels that are spread over fewer than ten atoms.", "run_times": ["r²SCAN and HSE06 on the channel's crystal in our DFT code (8 atoms): 52 s on 16 vCPUs (AMD EPYC).", "melt, quench and vibrations of the glass with PET-MAD, 6 runs (147 atoms): 3,899 to 4,101 s each on 4 vCPUs (AMD EPYC).", "r²SCAN relaxation of the glass in our DFT code, 6 runs (147 atoms): 151 to 404 s each on 16 vCPUs (AMD EPYC, Intel Xeon).", "levels of the glass in our DFT code, once with HSE06 and twice with dielectric-dependent PBE0, 6 runs (147 atoms): 211 to 841 s each on 16 vCPUs (AMD EPYC, Intel Xeon).", "melt and quench of the insulator on the channel with PET-MAD, 10 runs (328 atoms): 1,598 to 2,712 s each on 16 vCPUs (AMD EPYC).", "r²SCAN relaxation of the stack in our DFT code, 10 runs (328 atoms): 395 to 664 s each on 16 vCPUs (AMD EPYC, Intel Xeon)."]}